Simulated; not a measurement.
{"formula": "SrMg4Al", "space_group": "Pmma", "property": "Bader charges", "method": {"name": "r²SCAN, with Bader's analysis of the density", "program": "our DFT code", "known_error": "In our tests on over 100 crystals, our DFT code's and VASP's mean charges of an element differed by 0.01 e in the median, and by about 0.3 e at most, in perchlorates, where our DFT code's match a calculation with all the electrons."}, "notes": ["Sites are numbered by element in the order of the structure's list, and are given only where an element's atoms differ by 0.05 e or more.", "A Bader charge is not an oxidation state: in a salt it's usually smaller, and in an alloy it also counts how the atoms share the space.", "Our own script averages the atoms' charges, and gives any maximum of the density on a bond between two like atoms of a non-metal or metalloid to those atoms.", "Electrons between the atoms, as in an electride, count as an atom's unless the density has a maximum there."], "values": {"mean_charges_e": {"Sr": 1.24, "Mg": 0.64, "Al": -3.8}, "charges_of_unlike_sites_e": {"Mg1": 1.09, "Mg2": 0.45, "Mg3": 0.51}, "mean_basin_volumes_Å3": {"Sr": 23.6, "Mg": 18.9, "Al": 59.4}}, "structure": {"cell": {"a": 8.598, "b": 4.585, "c": 8.041}, "sites": [["Sr", "2e", 0.25, 0, 0.3808], ["Mg", "2a", 0, 0, 0], ["Mg", "2f", 0.25, 0.5, 0.0364], ["Mg", "4j", 0.0615, 0.5, 0.6996], ["Al", "2e", 0.25, 0, 0.7878]], "relaxed_in": "r²SCAN", "starting_structure": "a calculated one from the Alexandria database"}, "ground_state": {"method": "r²SCAN", "program": "our DFT code", "energy_above_hull_meV_per_atom": 47, "magnetic_order": "none"}, "run_times": {"this_property": ["Our DFT code, r²SCAN single point with Bader charges (12 atoms, 300 k-points): 11 s on 16 vCPUs (AMD EPYC)."]}}